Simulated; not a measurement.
{"formula": "Ca2C3", "space_group": "Fdd2", "property": "orbital make-up of the electronic states", "method": {"name": "r²SCAN, with Löwdin's projections of the states", "program": "our DFT code", "known_error": "In our tests on 61 crystals, our DFT code and VASP agreed within 0.05 eV on a centre and 1 point on a share nine times in ten, but another choice of orbitals often changes a share by 10 to 60% of itself, and typically moves a centre by 0.1 eV, or by 0.3 for an early metal's d and 0.7 for a metal's p."}, "notes": ["Our DFT code projects the states on free atoms' orbitals, made orthogonal by Löwdin's method, and our own script averages over energy, so counts and shares are approximate.", "A shell's centre is the mean energy of the middle 80% of its filled states, over all its element's atoms, and its marks are the means around their 10% and 90% points. Its count includes its share of the bonds, so a formally empty shell has one too.", "Energies are from the valence-band top, and states are counted down to −17 eV. A shell may have gaps between its marks, so its centre is a mean and needn't be a level. Weight in a distant band can pull a mark far out, and the centre too.", "The shares of the highest filled and the lowest empty state are means over any states that are degenerate with them. Those within 0.3 eV can differ, since a flatter band nearby can outweigh that state.", "The rest of the states lies in shells that aren't named, such as most elements' outer s, or in no orbital, as between the atoms. Most metals' empty p shells aren't projected on, so their neighbours' counts and shares take in part of that weight.", "The empty d shell of Ca is projected on for the shares, and not for the counts.", "The d shell of Ca is wide enough to take in part of the neighbours' states, so its weight in the filled states can be too high.", "The remaining notes are on the crystal's structure and ground state.", "The gap in r²SCAN is typically 20 to 30% too narrow, by our tests."], "structure": {"cell": {"a": 11.87, "b": 14.016, "c": 3.869}, "sites": [["Ca", "16b", 0.0424, 0.1581, 0], ["C", "8a", 0, 0, 0.2702], ["C", "16b", 0.1113, 0.4923, 0.7459]], "relaxed_in": "r²SCAN", "starting_structure": "a calculated one from the Alexandria database"}, "values": {"filled_shells": {"C 2p": {"electrons_per_atom": 3.6, "centre_eV": -3.76, "lower_mark_eV": -10.2, "upper_mark_eV": -0.5}}, "shares_within_0.3_eV_of_the_valence_band_top_percent": {"C 2p": 77, "Ca 3d": 20, "the rest": 3}, "shares_within_0.3_eV_of_the_conduction_band_bottom_percent": {"Ca 3d": 61, "C 2p": 23, "the rest": 16}, "shares_of_the_highest_filled_state_percent": {"C 2p": 79, "Ca 3d": 19, "the rest": 2}, "shares_of_the_lowest_empty_state_percent": {"Ca 3d": 59, "C 2p": 22, "the rest": 18}}, "ground_state": {"method": "r²SCAN", "program": "our DFT code", "energy_above_hull_meV_per_atom": 143, "magnetic_order": "none"}, "notes_on_the_results": {"notes": ["The remaining notes are on the crystal's structure and ground state.", "Started from a learned potential's guess instead, DFT relaxes the crystal into another form, with space group Fdd2 and 15.94 Å³ per atom, which is 85 meV per atom lower.", "The crystal lies 143 meV per atom above another structure of this formula, one from our own calculations in space group C2/m."]}, "run_times": {"this_property": ["Our DFT code, r²SCAN single point with density of states, 2 runs (10 atoms, 7×7×7 k-mesh, 16×16×16 k-mesh for the density of states): 67 to 74 s each on 16 vCPUs (Intel Xeon).", "Of these, the runs added for the analysis of the shells (methods run: r²SCAN) used 18 vCPU-minutes.", "Of these, the runs added for the analysis of the band edges (methods run: r²SCAN) used 20 vCPU-minutes.", "A calculation may also rest on runs that weren't added for it."]}}